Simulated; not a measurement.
{"formula": "Na5Ti2Si2O9(PO4)", "space_group": "P-1", "property": "relaxed structure and formation energy", "method": {"name": "r²SCAN", "program": "dft", "known_error": "On oxides and halides in our tests, it missed measured formation enthalpies by 0.07 eV per atom and volumes by 1% on average. Its competing phases and elements may have used any of our builds. Put on one zero, their energies agreed within 0.13 meV per atom in nine of ten, but about one magnetic run in fifty ended in another state."}, "notes": ["A learned potential took the relaxation's first steps, and DFT finished it. No distortion of lower symmetry was looked for, except any that an order of spins or orbitals brings, so the crystal may be unstable against one.", "The hull is built from a list of measured and predicted phases of these elements, in the same method. Most of those were relaxed by a learned potential and then loosely by DFT, which in a few left the potential's cell as it was.", "In our tests the cohesive energies of 22 transition metals missed by 0.4 eV per atom on average, and a compound carries its elements' errors in proportion.", "A label such as Na1 counts that element's sites, in the structure's order.", "Our list of phases has no other structure of this formula, so none was compared.", "In a wide-gap oxide of Ti, V, Nb, Ta, Mo or W, the gap in r²SCAN is typically 0 to 15% below the measured edge of absorption, by our tests."], "structure": {"cell": {"a": 5.393, "b": 7.086, "c": 14.453, "alpha": 99.94, "beta": 96.61, "gamma": 90.6}, "sites": [["Na", "2i", 0.1753, 0.4223, 0.2323], ["Na", "2i", 0.2431, 0.7414, 0.4166], ["Na", "2i", 0.2425, 0.1192, 1.0024], ["Na", "2i", 0.3229, 0.0316, 0.638], ["Na", "2i", 0.3261, 0.5401, 0.6032], ["Ti", "2i", 0.1729, 0.9299, 0.2216], ["Ti", "2i", 0.2229, 0.6176, 0.0105], ["Si", "2i", 0.3233, 0.7953, 0.8233], ["Si", "2i", 0.3529, 0.3585, 0.8019], ["P", "2i", 0.1778, 0.2263, 0.4311], ["O", "2i", 0.0524, 0.8721, 0.7919], ["O", "2i", 0.082, 0.4236, 0.0682], ["O", "2i", 0.0986, 0.2388, 0.7562], ["O", "2i", 0.1022, 0.7753, 0.5592], ["O", "2i", 0.1374, 0.829, 0.0911], ["O", "2i", 0.2345, 0.0343, 0.3647], ["O", "2i", 0.2511, 0.4014, 0.3888], ["O", "2i", 0.3197, 0.5703, 0.7687], ["O", "2i", 0.3313, 0.2304, 0.5279], ["O", "2i", 0.3606, 0.7999, 0.9358], ["O", "2i", 0.4121, 0.3937, 0.9173], ["O", "2i", 0.411, 0.7278, 0.2501], ["O", "2i", 0.4541, 0.0942, 0.2113]], "relaxed_in": "r²SCAN", "before_relaxation": {"source": "a calculated one from the Materials Project", "space_group": "P-1", "cell": {"a": 5.461, "b": 7.159, "c": 14.699, "alpha": 100.01, "beta": 96.56, "gamma": 90.57}, "sites": [["Na", "2i", 0.1732, 0.421, 0.2316], ["Na", "2i", 0.2444, 0.7437, 0.419], ["Na", "2i", 0.2459, 0.1227, 0.9989], ["Na", "2i", 0.3212, 0.0327, 0.6376], ["Na", "2i", 0.326, 0.5397, 0.6045], ["Ti", "2i", 0.1712, 0.9305, 0.2209], ["Ti", "2i", 0.2214, 0.6178, 0.0105], ["Si", "2i", 0.3275, 0.7949, 0.8245], ["Si", "2i", 0.3531, 0.3582, 0.8031], ["P", "2i", 0.1781, 0.227, 0.4299], ["O", "2i", 0.0604, 0.8758, 0.7922], ["O", "2i", 0.0823, 0.4224, 0.067], ["O", "2i", 0.0976, 0.241, 0.7576], ["O", "2i", 0.1009, 0.7744, 0.5603], ["O", "2i", 0.1383, 0.8266, 0.0918], ["O", "2i", 0.2343, 0.035, 0.3638], ["O", "2i", 0.2517, 0.4014, 0.3881], ["O", "2i", 0.3213, 0.57, 0.7697], ["O", "2i", 0.3301, 0.2303, 0.526], ["O", "2i", 0.3586, 0.8001, 0.9362], ["O", "2i", 0.413, 0.3937, 0.9175], ["O", "2i", 0.4133, 0.7309, 0.2492], ["O", "2i", 0.4449, 0.0985, 0.2086]]}}, "values": {"formation_energy_eV_per_atom": -2.79, "energy_above_hull_meV_per_atom": 0, "cohesive_energy_eV_per_atom": 5.59, "band_gap_eV": 3.06, "gap_is_direct": false, "least_direct_gap_eV": 3.1, "density_g_per_cm3": 3.11, "volume_Å3_per_atom": 11.74, "magnetic_order": "none", "dimensions_of_bonding": 3, "is_polar": false, "nearest_neighbours_Å": {"P–O": 1.53, "Si–O": 1.6, "Ti–O": 1.83, "Na–O": 2.21}, "neighbours": {"Na1": "8 O at 2.28 to 2.82 Å [NaO₈ hexagonal bipyramid]", "Na2 and Na3": "6 O at 2.25 to 2.95 Å [more O from 3.14 Å]", "Na4": "6 O at 2.22 to 2.66 Å [1 more O at 3.03 Å]", "Na5": "4 O at 2.21 to 2.37 Å [NaO₄, with angles of 95 to 128°; 1 more O at 3.06 Å]", "Ti1": "6 O at 1.89 to 2.06 Å [TiO₆ octahedron, angles 85 to 94°]", "Ti2": "6 O at 1.83 to 2.23 Å [TiO₆ octahedron, uneven bonds, angles 75 to 99°]", "Si1 and Si2": "4 O at 1.60 to 1.66 Å [SiO₄ tetrahedron, angles 103 to 117°]", "P": "4 O (1 at 1.53, 2 at 1.54 and 1 at 1.58 Å)", "O1": "1 Si at 1.61 Å, 1 Ti at 1.89 Å (Si–O–Ti 152°) and 1 Na at 2.36 Å", "O2": "2 Ti at 1.88 and 1.92 Å (98° apart) and 2 Na at 2.37 and 2.41 Å", "O3": "1 Si at 1.62 Å, 1 Ti at 1.97 Å (Si–O–Ti 146°) and 3 Na (1 at 2.49, 1 at 2.82 and 1 at 2.95 Å)", "O4, O7 and O9": "1 P at 1.53 to 1.54 Å and 3 Na at 2.21 to 2.38 Å", "O5": "2 Ti at 1.83 and 1.89 Å (139° apart) and 2 Na at 2.39 and 2.69 Å", "O6": "1 P at 1.58 Å, 1 Ti at 2.06 Å (P–O–Ti 135°) and 2 Na at 2.32 and 2.44 Å", "O8": "2 Si at 1.65 and 1.66 Å (136° apart) and 3 Na (1 at 2.37, 1 at 2.67 and 1 at 2.73 Å)", "O10": "1 Si at 1.61 Å, 1 Ti at 2.01 Å (Si–O–Ti 129°) and 2 Na at 2.25 and 2.42 Å", "O11": "1 Si at 1.64 Å, 2 Ti at 2.13 and 2.23 Å and 1 Na at 2.68 Å", "O12": "1 Si at 1.62 Å, 1 Ti at 2.00 Å (Si–O–Ti 131°) and 3 Na (2 at 2.46 and 1 at 2.65 Å)", "O13": "1 Si at 1.60 Å, 1 Ti at 1.94 Å (Si–O–Ti 166°) and 2 Na at 2.66 and 2.77 Å"}, "shortest_distances_of_other_pairs_Å": {"Ti–Ti": 2.87, "Na–Si": 3.0, "Si–Si": 3.06, "Na–Na": 3.08, "Na–Ti": 3.15, "Ti–Si": 3.27}, "lowest_mixture_of_other_formulas": [{"formula": "Na2Ti2Si2O9", "space_group": "Pbcn", "share_of_atoms": 0.652, "formation_energy_eV_per_atom": -3.009, "structure_is_from": "the Materials Project"}, {"formula": "Na3PO4", "space_group": "P-42_1c", "share_of_atoms": 0.348, "formation_energy_eV_per_atom": -2.371, "structure_is_from": "the Materials Project"}], "energy_above_that_mixture_meV_per_atom": -3}, "measured": ["Measured on Na5Ti2(Si2O7)(PO4)O2 (lomonosovite, P1): density 3.15 g/cm³.", "Measured: volume 12.01 Å³/atom (diffraction)."], "notes_on_the_results": {"notes": ["Through its 4 to 8 O, each Na shares faces with 0 to 2 Na and 0 to 1 Ti, edges with 0 to 2 Na, 0 to 4 Ti and 0 to 4 Si, and corners with 1 to 7 Na, 0 to 2 Ti, 0 to 3 Si and 0 to 4 P. Through its 6 O, Ti1 shares faces with 2 Na, edges with 2 Na, and corners with 3 Na, 1 Ti (Ti–O–Ti 139°), 4 Si and 1 P. Through its 6 O, Ti2 shares edges with 4 Na and 2 Ti, and corners with 2 Na, 1 Ti (Ti–O–Ti 139°) and 3 Si. Through its 4 O, Si1 shares edges with 2 Na, and corners with 4 Na, 3 Ti and 1 Si (Si–O–Si 136°). Through its 4 O, Si2 shares edges with 3 Na, and corners with 4 Na, 4 Ti and 1 Si (Si–O–Si 136°). Through its 4 O, P shares corners with 11 Na and 1 Ti.", "The formation energy is relative to bcc Na, ω-Ti (lower in r²SCAN than its usual form), diamond Si, black P (measured enthalpies usually start from red P or else from white P, which lies higher) and O₂ molecules.", "The relaxed crystal is itself among the listed phases, one from the Materials Project, and the Materials Project or the COD lists a sample in its space group.", "No moments survive from a start with parallel spins.", "The band gap is indirect, from the zone-boundary point k = (0.5, −0.5, 0) to a point near k = (0.16, 0.05, −0.04). The least direct gap lies at a point near k = (0.42, −0.27, 0.22). Here k is in the reciprocal axes of the conventional cell."]}, "run_times": {"relaxation_and_ground_state": ["The learned potential PET-MAD, first guess at the structure, which DFT may not use (46 atoms): 20 s on 4 vCPUs (Intel Xeon).", "r²SCAN single point, 2 runs (46 atoms): 19 s (24 k-points, spin-polarised) and 30 s (80 k-points) on 16 vCPUs (AMD EPYC).", "r²SCAN relaxation (46 atoms, 24 k-points, 6 steps): 28 s on 16 vCPUs (AMD EPYC).", "r²SCAN single point with band energies, 2 runs (46 atoms, 24 k-points): 30 s (bands at 60 k-points) and 36 s (bands at 111 k-points) on 16 vCPUs (AMD EPYC).", "Together these used 39 vCPU-minutes."]}}